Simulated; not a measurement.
{"reaction": "RhCl3 + H2 → RhHCl2 + HCl", "what": "Exchange of Cl in rhodium trichloride with H2, in the gas", "about": "Each species is calculated as one uncharged molecule in vacuum, in its lowest form found, whatever its form in a real solid, liquid or vapour. Molecules are chosen to fill series, and some have never been made.", "series": ["Exchange of Cl in MCl3 with H2, in the gas", "Exchange of X in RhX3 with H2, in the gas", "Exchange of Cl in RhCl3 with a co-reactant, in the gas"], "method": {"program": "The DFT code, in Gaussian basis sets, with all electrons and scalar relativity (X2C).", "structures": "Shapes, conformers and spins were searched with the learned potential OrbMol-v2. The lowest few of each spin were then relaxed in PBE0-D3(BJ), which also gave the harmonic vibrations. That used x2c-TZVPPall on C and H, and the energies' basis on other atoms.", "energies": "Single points on those structures, each with a search for lower electronic states, in x2c-TZVPPall (quadruple zeta from K on) with added diffuse functions, and with no counterpoise correction. Open shells are unrestricted, and so is a singlet where that lowers it. Each species has the spin that is lowest in ωB97M-V, which is the main method. ωB97M(2) is a double hybrid. Its second-order term can fail badly for a partly filled d shell, above all in the first row.", "CCSD(T)": "On restricted Hartree–Fock orbitals, in x2c-TZVPPall, plus MP2's change on going to x2c-QZVPPall with added diffuse functions. Hf to Hg instead have cc-pwCVTZ-PP and cc-pwCVQZ-PP, with core potentials. The valence is correlated, with any shells just under it, and the rest is frozen. It isn't extrapolated to a complete basis. Where CCSD(T)'s reference wasn't Hartree–Fock's lowest determinant, both runs of MP2 kept that reference, by maximum overlap. ", "thermal_terms": "An ideal gas at 1 bar, of rigid rotors with PBE0-D3(BJ)'s unscaled harmonic vibrations. The entropy of modes under about 100 cm⁻¹ is damped by Grimme's formula. Only one conformer counts, so entropies and free energies of floppy molecules are rough. All the methods share these terms, and the spin–orbit shift.", "charges_and_bond_orders": "Intrinsic charges and spin populations come from the DFT code's own form of intrinsic atomic orbitals, and bond orders are Wiberg–Mayer indices in similar orbitals.", "spin_orbit_coupling": "Its shift is that of self-consistent two-component PBE0, in a triple-zeta basis with spin–orbit core potentials on heavy atoms. A light degenerate radical has its first-order lowering instead, and a free F, Cl or Br atom has its hydride's shift plus that lowering (an atom's from the DFT code's built-in PBE atom)."}, "check_against_measurements": "This reaction counts as unchecked, as the check had too few cases like it. On 30 measured exchange enthalpies (nearly all the mean, per ligand, of replacing all of a centre's halides, methyls or hydrides with HF or water), ωB97M-V is off by a mean of 5 kJ/mol (11%), and passes the marks that were set beforehand.", "check_of_the_search": "Of 139 random reactions that were searched again, with 2.5 times the effort and other random starts, 0 of 263 species and 2 of 32 saddles came out over 4 kJ/mol lower. The largest fall in a barrier was 41 kJ/mol (13%). The reaction enthalpies moved by a mean of 0.1 kJ/mol (0.04%). That leaves out 1 whose repeat hadn't ended.", "doubts": ["Some of these results are doubtful; see the notes after them."], "products_less_reactants": {"enthalpy_at_298_K_kJ_per_mol": {"ωB97M-V": -30.7, "PBE0-D3(BJ)": -32.7, "r²SCAN-D4": -22.3, "ωB97M(2)": -15.4, "CCSD(T)": -32.1}, "agreement": "The 5 values agree on its sign. They span 17 kJ/mol, or 56% of ωB97M-V's.", "its_parts_kJ_per_mol": {"ωB97M-V electronic energy": -33.4, "spin–orbit shift": 0.1, "PBE0-D3(BJ) zero-point energy": 4.6, "heating to 298 K": -2.0}, "PBE0-D3(BJ)_entropy_at_298_K_J_per_mol_K": 34, "ωB97M-V_Gibbs_energy_at_1_bar_kJ_per_mol": {"298 K": -41, "500 K": -48, "700 K": -55}, "D3(BJ)_dispersion's_part_of_PBE0's_value_kJ_per_mol": 4.6}, "barrier": {"path": "One step, in the reactant's spin, in which one molecule of the co-reactant binds to the centre, and passes a hydrogen to the leaving ligand's donor atom. No other mechanism was searched, and one may be faster. Oxidative addition followed by reductive elimination, a common path on a centre with d electrons to spare, wasn't searched. No saddle in the product's spin was searched, nor the crossing to it, so the real rate may be higher or lower by powers of ten.", "no_result": "The learned potential OrbMol-v2 found a saddle point, but neither PBE0-D3(BJ) nor ωB97M-V gave one from it that joins these reactants and products. That doesn't show that there is none."}, "species": [{"species": "RhCl3", "name": "rhodium trichloride", "formula": "Cl3Rh", "spin": "singlet", "spins_tried": ["singlet", "triplet", "quintet"], "electronic_energies_of_other_low_spins_over_this_one_kJ_per_mol": {"triplet": {"ωB97M-V": 3.2, "PBE0-D3(BJ)": -13.1, "r²SCAN-D4": -21.0, "ωB97M(2)": 4.9}, "quintet": {"ωB97M-V": 36.2, "PBE0-D3(BJ)": 15.6, "r²SCAN-D4": -0.6, "ωB97M(2)": 41.7}}, "starts_relaxed": {"by the learned potential": 54, "by DFT, until clearly higher": 15}, "in_PBE0-D3(BJ)": {"bonds_to_the_centre": [{"ligand": "Cl", "count": 3, "distances_Å": {"Rh–Cl": 2.152}, "bond_order": 0.91, "relaxed_force_constant_N_per_m": 282, "ligand's_intrinsic_charge_e": -0.25}], "angles_degrees": {"Cl–Rh–Cl": [109]}, "centre's_charge_e": {"intrinsic": 0.76, "Bader": 0.91}, "dipole_moment_D": 1.58, "highest_filled_level_eV": -8.13, "orbital_gap_eV": 3.37, "zero_point_energy_kJ_per_mol": 9.2, "entropy_at_298_K_J_per_mol_K": 338, "strongest_harmonic_infrared_bands_[cm⁻¹,km/mol]": [[408, 7], [436, 87]], "atoms_Å": "Rh 0.000 0.000 0.000; Cl 0.479 -2.074 -0.318; Cl -2.028 0.350 -0.629; Cl 1.318 1.209 -1.196"}}, {"species": "H2", "name": "hydrogen", "formula": "H2", "smiles": "[H][H]", "spin": "singlet"}, {"species": "RhHCl2", "name": "dichlorohydridorhodium", "formula": "HCl2Rh", "spin": "triplet", "⟨S²⟩_in_ωB97M-V": 2.01, "spins_tried": ["singlet", "triplet", "quintet"], "electronic_energies_of_other_low_spins_over_this_one_kJ_per_mol": {"singlet": {"ωB97M-V": 7.0, "PBE0-D3(BJ)": 19.3, "r²SCAN-D4": 25.5, "ωB97M(2)": 3.0}}, "starts_relaxed": {"by the learned potential": 42, "by DFT, until clearly higher": 15}, "in_PBE0-D3(BJ)": {"bonds_to_the_centre": [{"ligand": "H", "count": 1, "distances_Å": {"Rh–H": 1.519}, "bond_order": 0.83, "relaxed_force_constant_N_per_m": 289, "ligand's_intrinsic_charge_e": 0.04}, {"ligand": "Cl", "count": 2, "distances_Å": {"Rh–Cl": 2.18}, "bond_order": 0.83, "relaxed_force_constant_N_per_m": 240, "ligand's_intrinsic_charge_e": -0.36}], "angles_degrees": {"Cl–Rh–Cl": [176], "Cl–Rh–H": [88, 96]}, "centre's_charge_e": {"intrinsic": 0.69, "Bader": 0.76}, "centre's_intrinsic_spin_population": 1.54, "dipole_moment_D": 0.28, "highest_filled_level_eV": -7.97, "orbital_gap_eV": 2.96, "zero_point_energy_kJ_per_mol": 22.3, "entropy_at_298_K_J_per_mol_K": 316, "strongest_harmonic_infrared_bands_[cm⁻¹,km/mol]": [[338, 1], [437, 142], [559, 1], [2223, 1]], "atoms_Å": "Rh 0.000 0.000 0.000; H 0.797 -0.816 -1.003; Cl 0.625 1.779 -1.093; Cl -0.696 -1.692 1.181"}}, {"species": "HCl", "name": "hydrogen chloride", "formula": "HCl", "smiles": "Cl", "spin": "singlet"}], "notes_on_the_results": {"doubts": ["The methods disagree on the spin of RhCl3: the triplet is lower in PBE0-D3(BJ) and r²SCAN-D4. Every value is for the singlet.", "In ωB97M-V the singlet of RhHCl2 is only 7 kJ/mol higher, which is too little to be sure of its spin.", "CCSD(T) is unsure for RhHCl2, whose T1 diagnostic is 0.041.", "The DFT code warned of RhHCl2 in CCSD(T) (reference not lowest), so that method's value is less sure."]}, "run_times": ["search over shapes, conformers and spins, with the learned potential OrbMol-v2, 4 runs (2 to 4 atoms): 9 to 50 s each on 4 vCPUs (AMD EPYC).", "PBE0-D3(BJ) relaxations and vibrations, in the DFT code, 4 runs (2 to 4 atoms): 3 to 2,401 s each on 4 vCPUs (AMD EPYC).", "single points in four functionals, with PBE0's charges and bond orders, in the DFT code, 7 runs (2 to 4 atoms): 8 to 221 s each on 4 vCPUs (AMD EPYC).", "PBE0 single points without and with spin–orbit coupling, in the DFT code, 4 runs (2 to 4 atoms): 3 to 32 s each on 4 vCPUs (AMD EPYC).", "CCSD(T) in a triple-zeta basis, and MP2 in a quadruple-zeta one, in the DFT code, 3 runs (4 atoms): 38 to 164 s each on 8 vCPUs (AMD EPYC).", "CCSD(T) in a triple-zeta basis, and MP2 in a quadruple-zeta one, in the DFT code, 2 runs (2 atoms): 3 s each on 4 vCPUs (AMD EPYC).", "search for the saddle point, with the learned potential OrbMol-v2 (6 atoms): 89 s on 4 vCPUs (AMD EPYC).", "PBE0-D3(BJ) saddle search and vibrations, in the DFT code (6 atoms): 333 s on 4 vCPUs (AMD EPYC).", "ωB97M-V saddle search, relaxations and vibrations, in the DFT code (6 atoms): 397 s on 8 vCPUs (AMD EPYC)."]}